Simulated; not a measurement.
{"material": "amorphous W₅₂Ta₂₆Si₁₅P₇", "nominal_atomic_percent": {"P": 7.0, "Si": 15.0, "Ta": 26.0, "W": 52.0}, "how_its_cells_were_made": "The learned potential PET-MAD-S 1.6 cooled 6 melts of about 100 atoms (starting temperature 3300 to 3700 K) at 36 to 41 K/ps, with its pressure corrected to DFT's, to 45% of their starting temperature, and then to 300 K in a few ps. VASP, in r²SCAN at one k-point, without spin, then relaxed each glass's atoms and volume at 0 K. So fast a quench leaves more disorder than a real glass has, and the composition may really crystallise or unmix.", "cell": "Number 4 of 6. One cell's values scatter about the glass's.", "atoms_in_the_cell": {"P": 7, "Si": 15, "Ta": 27, "W": 53}, "structure": {"method": "A learned potential's quench, relaxed in r²SCAN by VASP.", "cubic_cell_side_angstrom": 11.813, "positions_angstrom": {"P": [[3.05, 10.71, 3.33], [7.82, 4.41, 4.85], [10.83, 1.01, 5.28], [4.82, 4.5, 6.59], [5.39, 6.46, 2.27], [2.76, 5.04, 1.12], [6.66, 10.13, 3.22]], "Si": [[5.02, 7.16, 4.81], [8.57, 9.06, 6.1], [6.94, 8.26, 7.76], [8.81, 4.86, 10.92], [0.89, 6.05, 9.19], [0.24, 7.16, 2.29], [11.31, 7.65, 7.22], [10.14, 6.08, 5.47], [10.24, 3.7, 2.45], [0.44, 1.78, 0.11], [10.14, 10.81, 8.8], [4.39, 9.19, 11.68], [8.88, 7.86, 1.33], [2.47, 1.22, 7.25], [3.94, 11.14, 6.23]], "Ta": [[7.35, 0.56, 1.07], [2.03, 10.44, 7.96], [7.08, 3.71, 7.07], [10.9, 1.57, 9.73], [2.76, 2.33, 0.99], [3.12, 7.53, 9.79], [8.89, 0.9, 7.27], [5.28, 4.91, 9.85], [3.12, 8.84, 5.33], [0.14, 8.63, 9.69], [5.5, 4.66, 4.06], [2.69, 4.28, 10.59], [9.8, 5.59, 8.09], [4.51, 8.9, 2.65], [2.71, 6.78, 2.9], [7.71, 3.51, 2.31], [0.21, 4.96, 3.82], [2.92, 5.13, 7.95], [0.24, 1.9, 2.87], [4.37, 11.48, 1.18], [6.01, 9.46, 5.62], [1.18, 2.8, 5.59], [8.8, 9.78, 11.01], [1.35, 11.44, 1.58], [7.15, 6.15, 0.49], [10.07, 8.3, 3.84], [10.92, 10.1, 6.16]], "W": [[0.88, 6.63, 11.62], [7.02, 3.07, 11.53], [10.53, 2.99, 7.32], [10.94, 11.03, 3.42], [1.09, 9.28, 3.31], [4.65, 9.34, 8.22], [9.95, 3.33, 4.84], [4.24, 6.8, 0.21], [9.3, 8.36, 8.45], [7.68, 6.76, 5.87], [9.31, 1.26, 2.93], [5.04, 4.25, 1.02], [1.97, 8.87, 0.58], [4.34, 2.45, 5.34], [0.58, 4.15, 1.16], [5.32, 0.04, 4.05], [4.68, 1.87, 11.02], [2.97, 10.77, 10.55], [5.25, 2.12, 2.45], [1.27, 11.54, 5.06], [6.1, 0.68, 6.61], [10.38, 0.11, 0.72], [0.7, 7.36, 4.98], [7.14, 1.98, 4.59], [6.52, 1.72, 9.09], [0.26, 11.06, 10.69], [11.14, 9.17, 0.94], [1.13, 3.21, 8.58], [2.13, 1.31, 9.99], [8.88, 5.79, 3.24], [0.35, 5.2, 6.76], [8.28, 11.2, 4.83], [4.19, 2.75, 8.22], [4.43, 0.11, 8.6], [1.98, 7.7, 7.45], [6.64, 9.19, 0.84], [2.91, 5.63, 5.28], [2.81, 3.86, 3.27], [2.87, 1.23, 3.6], [0.09, 0.54, 7.49], [8.78, 10.21, 2.19], [9.81, 2.69, 0.25], [8.52, 0.57, 10.37], [5.97, 10.98, 10.65], [4.95, 6.84, 7.45], [7.43, 6.0, 8.98], [10.33, 5.79, 1.06], [7.38, 10.69, 8.34], [11.27, 4.41, 10.36], [8.73, 3.15, 9.21], [9.77, 7.18, 10.7], [7.1, 7.73, 3.29], [6.16, 7.99, 10.18]]}}, "density": {"method": "The volume that VASP's r²SCAN gave after the learned potential's quench.", "known_error": "Against 31 measured amorphous metals it was 3% high on average, and its root-mean-square error in a change was 9%.", "g_per_cm3": 15.4}, "resistivity": {"method": "Calculated by the Kubo–Greenwood formula, in r²SCAN without spin, by our plane-wave PAW DFT code, at 500 eV on a shifted 3×3×3 mesh. The formula's delta function is broadened to a half-width of 0.1 eV at 1/e of its height. The conductivity is averaged over the axes. The structure is VASP's relaxed one, with no thermal motion, so the temperature enters only by the Fermi function. Spin–orbit coupling, localisation beyond the cell, and a real sample's impurities, voids and surfaces are left out.", "known_error": "It narrowly missed our bar on 93 measured amorphous metals with under 40% of Mn, Fe and Co. It was about 10% low on average, and the root-mean-square error of the logarithm was 26% (32% among films), against 53% for one constant. By a split made afterwards, the 71 that are based on transition metals give 21% against 28%, with 83% of clearly different pairs in the right order, where our bar is 85%. All ten that measure over 300 µΩ cm came out at 0.4 to 0.7 of that. Only one of the 93 held nitrogen, and none was a boride or phosphide of an early transition metal.", "cautions": ["Some of these results are doubtful; see the notes after them."], "at_300_k_microohm_cm": 204.0, "at_other_broadenings_microohm_cm": {"0.05 eV": 231.0, "0.2 eV": 188.0, "0.4 eV": 164.0}, "notes_on_the_results": {"cautions": ["In this cell, the program found no broadening at which the conductivity is level at 300 K.", "The ten checked alloys that were calculated at over 200 µΩ cm came out at 0.5 to 1.4 of their measured values, and mostly too low."]}}, "density_of_states": {"method": "Our sums over the same levels, in r²SCAN without spin, by our plane-wave PAW DFT code, each broadened by exp(−x²/s²) with s = 0.15 eV, and counting both spins.", "known_error": "It wasn't checked against measurements. A measured Sommerfeld coefficient is larger than the bare one, by the electrons' coupling to vibrations and spins.", "at_the_fermi_level_per_ev_and_atom": 0.51}, "run_times": ["r²SCAN ground state and Kubo–Greenwood sums in our DFT code (102 atoms): 273 s on 16 vCPUs (AMD EPYC)."]}